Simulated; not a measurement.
{"formula": "Pt2As", "space_group": "C2/m", "property": "electric field gradients and quadrupole couplings", "method": {"name": "r²SCAN", "program": "dft", "known_error": "In our tests on 74 crystals, 83 quadrupole couplings of various elements lay typically 10% from the measured ones, and within 25% four times in five, though small ones can be far off."}, "notes": ["The gradients are for atoms at rest. Vzz is the tensor's principal value of largest size. A coupling is the size of eQVzz/h, for the isotope's tabulated quadrupole moment Q (Stone, IAEA, INDC(NDS)-0833, 2021). A site's number counts its element's sites in the structure's order.", "Spin–orbit coupling is left out, which can move the gradients at and beside Pt. In our tests it moved some heavy elements' by next to nothing, and Bi's in Bi₂Se₃ by over half."], "caution": "Some of these results are doubtful; see the notes after them.", "structure": {"cell": {"a": 10.388, "b": 3.64, "c": 5.54, "beta": 108.85}, "sites": [["Pt", "4i", 0.0557, 0, 0.2742], ["Pt", "4i", 0.3639, 0, 0.3014], ["As", "4i", 0.3156, 0, 0.838]], "relaxed_in": "r²SCAN", "starting_structure": "a calculated one from the Alexandria database"}, "values": {"sites": {"Pt1": {"Vzz_1e21_V_per_m2": null}, "Pt2": {"Vzz_1e21_V_per_m2": null}, "As": {"Vzz_1e21_V_per_m2": -3.39, "asymmetry": 0.75, "Vzz_axis": "along b", "isotope": "75As", "quadrupole_coupling_size_MHz": 25.5, "highest_NQR_line_MHz": 13.9}}}, "ground_state": {"method": "r²SCAN", "program": "dft", "energy_above_hull_meV_per_atom": 86, "magnetic_order": "none"}, "notes_on_the_results": {"notes": ["In 10²¹ V/m², Vzz comes out as +1.89 (asymmetry 0.96) at Pt1 and +2.77 (asymmetry 0.12) at Pt2. That isn't given as a value, since it's what is left of large parts that cancel, on which our codes have disagreed.", "By Löwdin's projections, As's p orbital along the axis of Vzz holds 1.14 electrons, and the two across it 1.12 each on average. These counts move charge from anions to cations, so they compare only between sites with like neighbours, and to about 0.03 electron. In our tests an imbalance of under 0.2 electron followed the gradient poorly.", "Where the asymmetry is near 1, Vzz's sign and axis say little.", "The remaining notes are on the crystal's structure and ground state.", "Another structure of this formula, one from Alexandria in space group P6_3/mmc, lies 58 meV per atom below the crystal."]}, "run_times": {"this_property": ["r²SCAN single point with electric field gradients, 2 runs (6 atoms): 18 s (2,000 k-points) and 62 s (4,500 k-points) on 16 vCPUs (Intel Xeon).", "r²SCAN single point (6 atoms, 972 k-points): 62 s on 4 vCPUs (Intel Xeon).", "Together these used 25 vCPU-minutes."]}}